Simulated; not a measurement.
{"formula": "LaCuO3", "space_group": "Ama2", "property": "large polarons", "method": {"name": "r²SCAN, by Fröhlich's model and Feynman's solution of it, from the band masses, the Born charges and the vibrations at Γ", "program": "dft", "known_error": "In our tests on six simple semiconductors and halides, the electrons' coupling lay within 20% of the value that follows from measurements in five (listed by Devreese, arXiv:cond-mat/0004497) and was half of it in CuCl (whose measured phonon we took from memory), and holes, edges of d or f bands and compounds of Pb, Bi or Po weren't tested."}, "notes": ["Masses are in electron masses, at the polar phonons' energy from each band edge, and α is the Fröhlich coupling. The model leaves out short-range forces, which can trap a carrier whatever its α.", "Here k is in the reciprocal vectors of the cell that is given.", "The remaining notes are on the crystal's structure and ground state.", "In our tests on oxides and fluorides of Cu or Ag that is beyond divalent, the gap in r²SCAN was typically 45 to 65% narrower than HSE06's, which may itself be too wide."], "caution": "Some of these results are doubtful; see the notes after them.", "structure": {"cell": {"a": 5.423, "b": 12.742, "c": 4.024}, "sites": [["La", "4b", 0.25, 0.1642, 0], ["Cu", "4b", 0.25, 0.4239, 0.1439], ["O", "4a", 0, 0, 0.8568], ["O", "8c", 0.0178, 0.3345, 0.9909]], "relaxed_in": "r²SCAN", "starting_structure": "a calculated one from the Alexandria database"}, "values": {"electron_frohlich_coupling": 3.05, "electron_polaron_binding_meV": 147, "electron_polaron_mass_m_e": 6.1, "hole_frohlich_coupling": 3.86, "hole_polaron_binding_meV": 189, "hole_polaron_mass_m_e": 16, "mean_longitudinal_polar_phonon_meV": 46}, "ground_state": {"method": "r²SCAN", "program": "dft", "energy_above_hull_meV_per_atom": 23, "magnetic_order": "none"}, "notes_on_the_results": {"notes": ["ε∞ is 6.16 and ε₀ is 13.7, and 1/ε∞ − 1/ε₀, as a mean over directions, is 0.0921. The longitudinal polar modes that screen most lie between 25 and 83 meV. One mean stands for them only roughly.", "Electrons, at a point near k = (0.36, 0, 0): the conductivity mass is 2.8, and α uses ⟨√m⟩² = 3.3. Summed over the polar modes, α is 3.05, and with a mean phonon of 46 meV the length √(ħ/2mω) is 5.0 Å. The polaron is bound by 147 meV, and its mass is 6.1. With the band's anisotropy, the coupling adds to the polaron's mass, to first order, as α = 3.69 would in a round band. By direction and band, the masses run from about 1.2 to 13 or more, so one mass stands for them only roughly. So heavy a carrier, with so short a length, may really be a small polaron, which this model doesn't describe. The band is no ellipsoid, and by a rough estimate its warping could change the polaron's mass by a tenth to a fifth.", "Holes, at a point near k = (0.1, 1, 0): the conductivity mass is 6.3, and α uses ⟨√m⟩² = 5.4. Summed over the polar modes, α is 3.86, and with a mean phonon of 46 meV the length √(ħ/2mω) is 3.9 Å. The polaron is bound by 189 meV, and its mass is 16. So heavy a carrier, with so short a length, may really be a small polaron, which this model doesn't describe. Another valley at a point near k = (0, 0.47, 0.45), 0.07 eV further from the gap, is left out.", "Each band within 0.12 eV of an edge is calculated out to 0.4 Å⁻¹ from it, and interpolated smoothly between the calculated directions. The conductivity mass is from the carriers' mean squared speed in those bands, by Boltzmann's weights. Their kT is set to two fifths of the phonons' energy, so that a parabolic band's current would be carried at that energy.", "For the coupling and the range of masses, a band is taken as a parabola in each direction, which understates α and the polaron's mass where it flattens further out. Where it doesn't reach the phonons' energy, the parabola is fitted where it comes nearest to that, and is rough. In the coupling, a split-off band counts by its Boltzmann factor at 300 K, or is left out if it's over 0.04 eV away and flat in some direction. A polaron's mass is the conductivity mass times the factor that Feynman's whole solution gives for the ellipsoid that best fits its band.", "With so narrow a calculated gap, ε∞ and a light band's mass can be far off, and the polarons' values with them.", "The remaining notes are on the crystal's structure and ground state.", "The crystal lies 23 meV per atom above another structure of this formula, a measured one (COD 1551940) in space group R-3c."]}, "run_times": {"this_property": ["r²SCAN DFPT Γ-point phonons, permittivity and Born charges with their ground state (10 atoms, 162 k-points, further k-points of its own for the field's response): 39 s on 16 vCPUs (AMD EPYC).", "r²SCAN single point with band energies, 11 runs (10 atoms, 72 k-points): from 10 s (bands at 10 k-points) to 31 s (bands at 98 k-points) on 4 vCPUs, summing to 3.4 min.", "Together these used 24 vCPU-minutes."]}}